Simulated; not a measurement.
{"formula": "Mg7Zn2", "space_group": "P-3m1", "property": "electric field gradients and quadrupole couplings", "method": {"name": "r²SCAN", "program": "dft", "known_error": "In our tests on 74 crystals, 83 quadrupole couplings of various elements lay typically 10% from the measured ones, and within 25% four times in five, though small ones can be far off."}, "notes": ["The gradients are for atoms at rest. Vzz is the tensor's principal value of largest size. A coupling is the size of eQVzz/h, for the isotope's tabulated quadrupole moment Q (Stone, IAEA, INDC(NDS)-0833, 2021). A site's number counts its element's sites in the structure's order."], "caution": "Some of these results are doubtful; see the notes after them.", "structure": {"cell": {"a": 4.833, "c": 8.988}, "sites": [["Mg", "1a", 0, 0, 0], ["Mg", "2c", 0, 0, 0.3307], ["Mg", "2d", "1/3", "2/3", 0.1797], ["Mg", "2d", "1/3", "2/3", 0.5464], ["Zn", "2d", "1/3", "2/3", 0.8564]], "relaxed_in": "r²SCAN", "starting_structure": "a calculated one from the Alexandria database"}, "values": {"sites": {"Mg1": {"Vzz_1e21_V_per_m2": -0.29, "asymmetry": 0.0, "isotope": "25Mg", "quadrupole_coupling_size_MHz": 1.39, "highest_NQR_line_MHz": 0.417}, "Mg2": {"Vzz_1e21_V_per_m2": -0.3, "asymmetry": 0.0, "isotope": "25Mg", "quadrupole_coupling_size_MHz": 1.42, "highest_NQR_line_MHz": 0.426}, "Mg3": {"Vzz_1e21_V_per_m2": 0.48, "asymmetry": 0.0, "isotope": "25Mg", "quadrupole_coupling_size_MHz": 2.31, "highest_NQR_line_MHz": 0.692}, "Mg4": {"Vzz_1e21_V_per_m2": 0.13, "asymmetry": 0.0, "isotope": "25Mg", "quadrupole_coupling_size_MHz": 0.615, "highest_NQR_line_MHz": 0.185}, "Zn": {"Vzz_1e21_V_per_m2": 1.19, "asymmetry": 0.0, "Vzz_axis": "along c (towards a neighbouring Mg)", "isotope": "67Zn", "quadrupole_coupling_size_MHz": 3.5, "highest_NQR_line_MHz": 1.05}}}, "ground_state": {"method": "r²SCAN", "program": "dft", "energy_above_hull_meV_per_atom": 55, "magnetic_order": "none"}, "notes_on_the_results": {"notes": ["At Mg1, Mg2, Mg3 and Mg4, a coarser mesh of k-points may change the gradient by up to a quarter, or by 0.04 × 10²¹ V/m² where it is small."]}, "run_times": {"this_property": ["r²SCAN single point with electric field gradients, 2 runs (9 atoms): 8 s (1,183 k-points) and 12 s (2,601 k-points) on 16 vCPUs (AMD EPYC)."]}}